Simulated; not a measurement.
{"formula": "C10H12CuN4O6", "space_group": "P-1", "property": "refractive index and optical absorption", "method": {"name": "r²SCAN+rVV10 by independent particles, moved to HSE06's gap, without excitons, local fields, phonons or spin–orbit coupling", "program": "dft", "known_error": "We have no test on magnets, and in our tests on 54 other crystals with direct gaps over 1.2 eV, it missed the refractive index measured below the gap by 3% on average."}, "notes": ["In a magnet one shift for all transitions is crude, and those within an ion's own shell, which colour many such crystals, are missing. Local fields, which are strong in a molecule or a molecular ion, would lower the index most along its bonds, and can halve the birefringence, though they hardly changed a carbonate's.", "The onsets share the error of HSE06's gap. In our tests on nine magnetic oxides of copper, HSE06's gap was always wider than the measured one, by 1.4 eV on average.", "Coordinates of k are in the reciprocal axes of the conventional cell.", "The remaining notes are on the crystal's structure and ground state.", "r²SCAN binds monovalent Cu in oxides too weakly against divalent Cu and the metal, by about 0.1 eV for each Cu atom in our test against measurement. So it makes Cu₂O unstable against CuO and Cu, though the real one is stable.", "Without a U, the gap in r²SCAN+rVV10 of a compound with moments on an open d shell can be several times too narrow.", "r²SCAN+rVV10 can choose the wrong magnetic order, or give one to a crystal that really has none."], "caution": "The crystal's structure or ground state is in some doubt; see the notes after the results.", "structure": {"cell": {"a": 7.794, "b": 9.056, "c": 9.088, "alpha": 72.28, "beta": 75.11, "gamma": 83.19}, "sites": [["Cu", "2i", 0.1413, 0.237, 0.0356], ["C", "2i", 0.018, 0.4744, 0.7771], ["C", "2i", 0.0428, 0.7569, 0.6431], ["C", "2i", 0.0571, 0.3829, 0.335], ["C", "2i", 0.0788, 0.6744, 0.1866], ["C", "2i", 0.1376, 0.9492, 0.693], ["C", "2i", 0.2152, 0.4315, 0.7173], ["C", "2i", 0.225, 0.9498, 0.5418], ["C", "2i", 0.2489, 0.354, 0.2622], ["C", "2i", 0.4848, 0.2947, 0.098], ["C", "2i", 0.4592, 0.6632, 0.7908], ["O", "2i", 0.045, 0.7853, 0.0682], ["O", "2i", 0.176, 0.6844, 0.2702], ["O", "2i", 0.2624, 0.0061, 0.0312], ["O", "2i", 0.2874, 0.3345, 0.8217], ["O", "2i", 0.29, 0.4876, 0.577], ["O", "2i", 0.4727, 0.9038, 0.2367], ["N", "2i", 0.0247, 0.8281, 0.7549], ["N", "2i", 0.1633, 0.8278, 0.5133], ["N", "2i", 0.3023, 0.3054, 0.133], ["N", "2i", 0.3908, 0.3742, 0.3113], ["H", "2i", 0.0049, 0.4986, 0.8906], ["H", "2i", 0.0434, 0.403, 0.4498], ["H", "2i", 0.1481, 0.0255, 0.7608], ["H", "2i", 0.2007, 0.7937, 0.4121], ["H", "2i", 0.1762, 0.9289, 0.0446], ["H", "2i", 0.326, 0.0212, 0.454], ["H", "2i", 0.3272, 0.9601, 0.1166], ["H", "2i", 0.3845, 0.4179, 0.4045], ["H", "2i", 0.3282, 0.6581, 0.7752], ["H", "2i", 0.4285, 0.0435, 0.8465], ["H", "2i", 0.4392, 0.7408, 1.0036], ["H", "2i", 0.4863, 0.2043, 0.751]], "relaxed_in": "r²SCAN+rVV10", "starting_structure": "a measured one from the Crystallography Open Database"}, "values": {"refractive_index_at_long_wavelengths": 1.69, "electronic_permittivity": 2.86, "refractive_index_at_589_nm": 1.71, "refractive_index_at_589_nm_by_polarisation": {"at 31° from b": 1.62, "at 25° from a": 1.75, "at 4° from c": 1.78}, "birefringence_at_long_wavelengths": 0.144, "birefringence_at_589_nm": 0.156, "abbe_number": 39, "onset_of_direct_absorption_at_1_per_μm_eV": 3.64, "onset_above_band_gap_eV": 0.0, "onset_of_direct_absorption_at_10_per_μm_eV": 5.5, "direct_absorption_at_589_nm_per_μm": 0, "efficiency_of_an_ideal_solar_cell_0.5_μm_thick_by_direct_absorption_percent": 0.3}, "ground_state": {"method": "r²SCAN+rVV10", "program": "dft", "energy_above_hull_meV_per_atom": 160, "magnetic_order": "antiferromagnetic", "kind_of_order_is_decided_in_this_method": false}, "notes_on_the_results": {"notes": ["Every transition is moved up by 1.68 eV, which makes the least direct gap 3.64 eV, as in HSE06. That is also its band gap.", "The transition across r²SCAN+rVV10's least direct gap, at the zone-boundary point k = (0.5, 0.5, 0.5), is forbidden or nearly so: its Kane energy 2|p|²/m is under 0.01 eV. The first transition at that point whose mean Kane energy is 1 eV or more lies 2.90 eV higher.", "Some polarisation reaches 1 per μm at 3.64 eV, and each has done so by 4.41 eV. But they don't all reach it at once until 5.85 eV.", "Up to 11 eV, the mean ε₂, smoothed by 0.1 eV, has peaks of 0.43 at 4.7 eV, 0.59 at 5.5 eV, 3.3 at 7.9 eV and 2.2 at 9.3 eV.", "The mean indices, the absorption, its onsets and the efficiency are from n and k averaged over the three principal polarisations, whose permittivities are the eigenvalues of the complex tensor. The electronic permittivity is the mean of those eigenvalues in the static limit, and so needn't be the mean index squared.", "The remaining notes are on the crystal's structure and ground state.", "Its volume ends 5% smaller than in the measured structure from which it began. The calculation leaves out thermal and zero-point expansion.", "The magnetic order is undecided, since the lowest states are too close to rank with confidence.", "The gap depends on the order: in r²SCAN+rVV10 and on the same k-points, another state, with a net moment of 1.0 μB per formula unit, has a gap that is 0.07 eV narrower."]}, "run_times": {"this_property": ["HSE06 single point with band energies (66 atoms, 12 k-points, bands at 6 k-points, spin-polarised): 2.5 min on 16 vCPUs (Intel Xeon).", "r²SCAN+rVV10 single point with independent-particle optics (66 atoms, 75 k-points, 277 bands, k·p interpolation between the k-points, spin-polarised): 8.9 min on 16 vCPUs (Intel Xeon).", "r²SCAN+rVV10 single point with independent-particle optics (66 atoms, 75 k-points, 1 k-point for the optics, 84 empty bands, spin-polarised): 6.4 min on 16 vCPUs (Intel Xeon).", "Together these used 4.7 vCPU-hours."]}}